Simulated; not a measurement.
{"step": "CH2CC* + O* → CHCC* + OH*", "face": "Mo(110)", "about": "Part of a network of reactions for the thermal atomic layer deposition of Mo on itself. The slab was cut from the crystal at rev-vdW-DF2's lattice (a = 3.149 Å), and is 6.7 Å thick, with its lowest 50% of atoms held. In rev-vdW-DF2's tests of this slab with Cl, CO and an adatom, a finer k-mesh than the energies' moved an energy of adsorption by up to 0.03 eV (1.5%), a wider cell (where the site was the same) by 0.02 eV (0.8%), and more held layers by 0.02 eV (0.9%), where the percentages are of those energies' mean size. ", "method": "Plane-wave PAW DFT in our DFT code. rev-vdW-DF2 made the structures and vibrations, from starts that learned potentials proposed, and r²SCAN+rVV10, optB88-vdW and RPBE are single points on those structures. optB88-vdW is close kin to rev-vdW-DF2, so their agreement shows little, and RPBE has no dispersion, so it binds large fragments too weakly. A star marks what is adsorbed. Each fragment is alone in its cell on a clean face, where a film that grows is crowded and rough. Energies are electronic, with no zero-point energy unless they say so. The slab is Mo64, with its lowest 32 atoms held, in a cell of 1.12 nm² by 22.5 Å, with a dipole correction. Its k-mesh is 2×2 shifted for structures and 3×3 for energies, which are extrapolated from a Gaussian smearing of 0.2 eV. Each energy had a search for lower electronic states. rev-vdW-DF2's also tested for a magnet, and the other methods have spin only where it found one. Wavenumbers are with the slab held still, so by the reduced mass the stretch of a bond to one of its atoms is too low, by up to about half where that atom is much the lighter. Reactants and products are each at their lowest found, and apart, from runs that aren't among those timed here. Atoms count as bonded within 1.22 times the sum of their covalent radii plus 0.1 Å, and hollows of different stacking aren't told apart.", "search": "The learned potential PET-MAD began 18 scans and 40 guesses with the bonds half made, and refined the lowest, which it also tried at 24 other places. Another learned potential climbed from 32 copies of the lowest tops. DFT tried 3 of the lowest paths, and a lower one may exist. Moves between sites and conformers are taken to be faster than the step. One calculator jumped between all these structures, which is the likely cause of any warning on its trajectory's energy.", "known_errors": ["Against 15 barriers of small molecules on Ru, Rh, Ir and NiAl, derived from measurements (three are those of functionals that match molecular beams, one of them RPBE), the mean absolute error was 0.41 eV (46% of the mean size) in rev-vdW-DF2, 0.50 (55%) in r²SCAN+rVV10, 0.35 (39%) in optB88-vdW and 0.16 (18%) in RPBE. On average rev-vdW-DF2 put the 7 from the gas 0.56 eV (77%) too low, the 5 splittings on the surface 0.29 eV (31%) too low and the 3 recombinations 0.28 eV (22%) too high. In rev-vdW-DF2, 29 differences between them of over 0.2 eV (0.87 on average) were 58% off, and 86% had the right sign. So rev-vdW-DF2 missed our pass mark (0.2 eV and 25%, with differences under 50% off and 85% right in sign). RPBE met it. Trends between faces are barely tested. No measured case had a halogen, a precursor or a large ligand, or was on Mo or a silicide.", "A random 162 steps were searched again on PET-MAD alone, about three times as hard and from another seed. In rev-vdW-DF2 its top was over 0.1 eV lower (about 14% of a typical barrier) in 24, and that much higher in 11. Only 10 of the lower ones were converged saddles that lead to the products, and those were at most 0.5 eV lower.", "As a test of the program alone, VASP made r²SCAN+rVV10 single points on the same structures for 1099 steps of smaller fragments without spin. Its barriers differed from our DFT code's by a mean 0.004 eV (0.6% of their mean size), and by at most 0.03."], "outcome": "The top is a saddle that was converged on DFT's forces, with a negative curvature along its mode. DFT relaxations from its two sides gave the structures before and after it. Those could stop at 0.05 eV/Å, so either may be a shelf and no true minimum.", "top_above_the_reactants_eV": {"rev-vdW-DF2": 1.45, "r²SCAN+rVV10": 1.47, "optB88-vdW": 1.5, "RPBE": 1.57, "range": "0.12 eV, 8% of their mean size (0.05 eV without RPBE)"}, "reaction_energy_eV": {"rev-vdW-DF2": 0.71, "r²SCAN+rVV10": 0.65, "optB88-vdW": 0.78, "RPBE": 0.87, "range": "0.22 eV, 29% of their mean size (0.13 eV without RPBE)", "signs": "agree"}, "rates": {"about": "By transition-state theory, at kT/h over the highest in free energy of the top and the two sides, with no tunnelling, diffusion or count of equivalent paths. Where two fragments meet, a constant is per site, and is to be multiplied by both coverages. The adsorbate's atoms vibrate harmonically on a rigid slab, with imaginary modes and those under 50 cm⁻¹ raised to that, which understates the entropy of what is loosely bound.", "°C": [200, 300, 400], "forward": {"rev-vdW-DF2_zero_point_change_to_the_top_eV": -0.12, "rev-vdW-DF2_prefactor_over_the_top_at_300_°C_per_s": "4.5e+12", "log10_rate_constant_per_s": {"rev-vdW-DF2": [-1.5, 1.0, 2.7], "r²SCAN+rVV10": [-1.8, 0.8, 2.6], "optB88-vdW": [-2.1, 0.5, 2.3], "RPBE": [-2.8, -0.1, 1.8], "range": [1.3, 1.1, 0.9], "range_without_RPBE": [0.6, 0.5, 0.4]}}, "backward": {"rev-vdW-DF2_zero_point_change_to_the_top_eV": -0.1, "rev-vdW-DF2_prefactor_over_the_top_at_300_°C_per_s": "7.1e+12", "log10_rate_constant_per_s": {"rev-vdW-DF2": [6.0, 7.2, 8.0], "r²SCAN+rVV10": [5.1, 6.5, 7.4], "optB88-vdW": [6.2, 7.4, 8.2], "RPBE": [6.4, 7.6, 8.4], "range": [1.3, 1.1, 1.0], "range_without_RPBE": [1.1, 0.9, 0.8]}}}, "in_rev-vdW-DF2": {"apart": {"CH2CC*": "C to 3 Mo (×2); C to 1 Mo", "O*": "O to 3 Mo", "CHCC*": "C to 3 Mo (×3)", "OH*": "O to 3 Mo"}, "along_the_path": {"before": {"eV_against_the_top_on_the_structures_mesh": -1.3, "parting_C3–H4_Å": 1.1, "forming_H4–O6_Å": 2.36, "bonded": "C to 3 Mo; C to 2 Mo (×2); O to 3 Mo"}, "top": {"eV_against_the_top_on_the_structures_mesh": 0.0, "parting_C3–H4_Å": 1.58, "forming_H4–O6_Å": 1.18, "bonded": "C to 3 Mo; C to 2 Mo (×2); H to 1 Mo; O to 3 Mo"}, "after": {"eV_against_the_top_on_the_structures_mesh": -0.45, "parting_C3–H4_Å": 2.94, "forming_H4–O6_Å": 0.97, "bonded": "C to 3 Mo; C to 2 Mo (×2); O to 3 Mo"}}, "at_the_top": {"bonds_to_the_slab_Å": {"C1–Mo(s)": [2.04, 2.28, 2.32], "C2–Mo(s)": [2.22, 2.31], "C3–Mo(s)": [2.26, 2.38], "H4–Mo(s)": [2.04], "O6–Mo(s)": [2.12, 2.17, 2.18]}, "own_bonds_Å": {"C1–C2": 1.34, "C2–C3": 1.4, "C3–H5": 1.1, "H4–O6": 1.18}, "bader_charge_e": -2.14, "bader_charges_e": {"C1": -0.63, "C2": -0.46, "C3": -0.43, "H4": 0.44, "H5": 0.06, "O6": -1.12}, "work_function_eV": {"clean": 4.84, "with_it": 4.73}, "d_band_centre_of_the_bonded_atoms_when_clean_eV": -0.21, "largest_move_of_a_slab_atom_Å": 0.13, "wavenumbers_cm-1": "1306i 239 271 284 303 314 389 453 495 519 525 710 993 1041 1109 1458 1584 2997", "structure_Å": "C1 0.00 0.00 1.44; C2 0.12 1.29 1.78; C3 0.88 2.45 1.92; H4 -0.07 3.70 1.93; H5 1.61 2.54 2.74; O6 -0.79 4.49 1.42; Mo(s) -0.35 -1.49 0.09; Mo(s) -1.38 1.13 0.02; Mo(s) 1.54 1.08 0.09; Mo(s) 0.58 3.60 0.00; Mo(s) -2.23 3.69 0.09; Mo(s) -0.39 6.18 0.11"}}, "run_times": ["a search for a fragment's poses with the learned potential PET-MAD (69 atoms): 118 s on 16 vCPUs (AMD EPYC).", "a search for a step's saddles with the learned potential PET-MAD (70 atoms): 390 s on 16 vCPUs (AMD EPYC).", "rev-vdW-DF2 search for a saddle and its ends in our DFT code, with the learned potential PET-MAD choosing the steps, 2 runs (70 atoms): 310 to 637 s each on 16 vCPUs (AMD EPYC).", "rev-vdW-DF2 relaxation of a slab in our DFT code (64 atoms): 29 s on 16 vCPUs (AMD EPYC).", "rev-vdW-DF2 single point on a slab in our DFT code, with a search for lower electronic states, 3 runs (64 to 70 atoms): 19 to 404 s each on 16 vCPUs (AMD EPYC).", "r²SCAN+rVV10 single point on a slab in our DFT code, with a search for lower electronic states, 2 runs (64 to 70 atoms): 123 to 200 s each on 16 vCPUs (AMD EPYC).", "optB88-vdW single point on a slab in our DFT code, with a search for lower electronic states, 2 runs (64 to 70 atoms): 37 to 70 s each on 16 vCPUs (AMD EPYC).", "RPBE single point on a slab in our DFT code, with a search for lower electronic states, 2 runs (64 to 70 atoms): 32 to 60 s each on 16 vCPUs (AMD EPYC).", "searches for saddles and their ends with a learned potential, and not DFT (70 atoms): 10 s on one shared H100.", "rev-vdW-DF2 force constants of an adsorbate by finite differences in our DFT code (70 atoms): 583 s on 16 vCPUs (AMD EPYC)."]}